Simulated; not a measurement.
{"formula": "CrNiB3", "space_group": "Cmcm", "property": "surface energy and work function", "of": {"face": "(0 1 0)", "termination": "Ni, with B at 0.57 Å beneath it as cut"}, "method": {"name": "r²SCAN on a slab", "program": "dft", "known_error": "In our r²SCAN tests on four faces of Fe and Ni, work functions were 0.25 to 1.0 eV too low, and Fe's mean surface energy matched measurement; other magnets' are untested."}, "notes": ["The slab was started in the crystal's magnetic order, and no other was tried at the face.", "The surface stress is rough: in our test on one face of a metal, it went from 0.8 to 1.9 N/m with the mesh and the thickness.", "The moments are sizes, for each element's outermost atoms, however deep those lie. Each is within a sphere whose radius is about 0.4 of its atom's shortest bond, so a change in that bond at the face changes the value by that alone.", "The cut breaks 44.6 Ni–Ni (2.60 Å) and 22.3 Ni–B (2.07 Å) bonds per nm², for the two new faces together.", "The slab is bare and stoichiometric. A learned potential (PET-OMat) chose its cut and starting positions, from which r²SCAN relaxed it. A reconstruction may have been missed, and no other thickness was tried.", "The remaining notes are on the crystal's structure and ground state.", "r²SCAN puts the magnetic metals Cr, Fe and Co too low in energy beside many of their compounds, so one that has been made can seem unstable, most of all where that element is among its competing phases.", "r²SCAN can give a metal moments that are too large, or that the real one lacks, and can choose the wrong order."], "structure": {"cell": {"a": 3.032, "b": 17.439, "c": 2.959}, "sites": [["Cr", "4c", 0, 0.0719, 0.25], ["Ni", "4c", 0, 0.7932, 0.25], ["B", "4c", 0, 0.3778, 0.25], ["B", "4c", 0, 0.4751, 0.25], ["B", "4c", 0, 0.6744, 0.25]], "relaxed_in": "r²SCAN", "starting_structure": "a calculated one, made by putting other elements into a structure from the Materials Project or the Crystallography Open Database and relaxing it with the learned potential PET-OMat", "slab": {"atoms": 20, "thickness_A": 17.4, "surface_cell": {"a": 3.03, "b": 2.96, "gamma": 90.0}}}, "values": {"surface_energy_J_per_m2": 1.97, "work_function_eV": 5.05, "tensile_surface_stress_averaged_over_directions_N_per_m": 3.2, "outer_atoms_move_out_from_slab_middle_A": {"Ni": -0.14}, "moment_within_spheres_of_topmost_atoms_μB": {"Cr": 1.68}, "their_moment_within_spheres_in_the_crystal_μB": {"Cr": 1.75}}, "ground_state": {"method": "r²SCAN", "program": "dft", "energy_above_hull_meV_per_atom": 6, "magnetic_order": "antiferromagnetic"}, "run_times": {"this_property": ["The learned potential PET-OMat, first guess at the structure, which DFT may not use (20 atoms): 9 s on 4 vCPUs (Intel Xeon).", "The learned potential PET-OMat, screening and relaxations of candidate slabs, 5 runs: from 39 s (at most 96 atoms, 1 face) to 4.0 min (at most 170 atoms, 8 faces) on 16 vCPUs, summing to 8.2 min.", "r²SCAN relaxation in a fixed cell, 4 runs (spin-polarised, cell with vacuum): from 19 s (20 atoms, 156 k-points, 4 steps) to 3.4 min (80 atoms, 39 k-points, 6 steps) on 16 vCPUs, summing to 7.5 min.", "r²SCAN single point, 7 runs (spin-polarised): from 28 s (20 atoms, 1,368 k-points) to 2.9 min (80 atoms, 76 k-points, cell with vacuum) on 16 vCPUs, summing to 9.2 min.", "Together these used 6.6 vCPU-hours.", "These runs were for 4 cuts of its faces together."]}}